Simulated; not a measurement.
{"formula": "Gd2Si2O7", "space_group": "P2_1/c", "property": "lattice thermal conductivity", "of": {"temperature_K": 300}, "method": {"name": "the phonons' Boltzmann equation with three-phonon, four-phonon and isotope scattering but none by spins, and wave-like tunnelling between branches, on forces from r²SCAN", "program": "The DFT code, phono3py 4.13 and FourPhonon 1.3, with our own scripts for the force constants", "known_error": "In our test of r²SCAN near 300 K on 44 crystals that are bonded in three dimensions, it lay typically 13% above single crystals' measured values and 50% above polycrystals', and one in ten was off by a factor of 2. None of those was a metal or a magnet, or held hydrogen."}, "notes": ["The conductivity is a mean over directions, for the perfect lattice as it is at 0 K, whether or not that survives to this temperature.", "The force constants were fitted to the forces in 70 randomly displaced supercells, with Born charges found by perturbation theory with PBEsol, on the crystal as relaxed in that.", "The forces are those of the ferrimagnetic state that was calculated, at 0 K. Heat that the spins carry is left out, and so is their scattering of phonons. That scattering would lower the lattice's part, above all where the spins are disordered. In our test at 300 K, MnF₂, MnO and MnTe, and NiO and Fe₂O₃ with a U, came out at 0.7 to 1.4 times their measured conductivities, but Cr₂O₃ at 3.4 times.", "The strongest bonds set the cubic forces' share, which says little of a loosely held atom.", "The carriers' medians are weighted by the heat that each mode carries, and that of the free path needn't be the product of the other two. These medians follow whichever modes still carry the heat, so more scattering can raise them.", "Branches are counted from the lowest at each wavevector.", "The phonons' mesh has 75 wavevectors, and a listed mode's share of the heat is that of all its equivalent wavevectors together. The modes nearest Γ also stand for the longer waves that the mesh misses, so their shares, and those of the lowest frequencies, depend on the mesh.", "Tunnelling between branches is in the conductivity, and is left out of the shares of the heat and of the medians.", "The grains' walls are taken to scatter every phonon. The values by axis within one grain have the bulk crystal's tunnelling.", "An element's sites are numbered in the order in which the structure lists them.", "The heat capacity and the diffusivity too are the vibrations' alone.", "Wavevectors q are in the reciprocal axes of the conventional cell.", "The remaining notes are on the crystal's structure and ground state.", "The measured crystal that matches it was made under high pressure, and may be only metastable at normal pressure.", "A real form can lie above another if it is made at high pressure or temperature. DFT can also misrank two forms, as r²SCAN puts rutile above anatase, and hcp Co above bcc.", "The gap in r²SCAN is typically 20 to 30% too narrow, by our tests.", "r²SCAN can choose the wrong magnetic order, or give one to a crystal that really has none."], "caution": "The crystal's structure or ground state is in some doubt; see the notes after the results.", "structure": {"cell": {"a": 6.561, "b": 6.658, "c": 12.551, "beta": 107.79}, "sites": [["Gd", "4e", 0.0284, 0.1084, 0.3624], ["Gd", "4e", 0.3483, 0.1783, 0.1545], ["Si", "4e", 0.2098, 0.5766, 0.3894], ["Si", "4e", 0.3967, 0.674, 0.085], ["O", "4e", 0.0033, 0.7217, 0.3328], ["O", "4e", 0.1619, 0.108, 0.9601], ["O", "4e", 0.2241, 0.0113, 0.5487], ["O", "4e", 0.2901, 0.6685, 0.6505], ["O", "4e", 0.2972, 0.5092, 0.2873], ["O", "4e", 0.3742, 0.0901, 0.341], ["O", "4e", 0.4074, 0.7167, 0.4683]], "relaxed_in": "r²SCAN", "starting_structure": "a measured one from the Crystallography Open Database"}, "values": {"conductivity_W_per_m_K": 2.9, "conductivity_by_axis_W_per_m_K": {"a": 2.6, "b": 3.0, "c": 2.8}, "principal_conductivities_W_per_m_K": [2.3, 3.0, 3.4], "isotopically_pure_conductivity_W_per_m_K": 2.9, "conductivity_in_100_nm_grains_W_per_m_K": 2.3, "conductivity_by_axis_within_one_100_nm_grain_W_per_m_K": {"a": 2.1, "b": 2.4, "c": 2.2}, "frequency_below_which_heat_is_carried_in_100_nm_grains_cm-1": {"50%": 62, "90%": 229}, "percent_of_heat_by_the_lowest_three_branches_in_100_nm_grains": 55, "lattice_thermal_diffusivity_mm2_per_s": 1.2, "isochoric_heat_capacity_MJ_per_m3_K": 2.4, "heat_carriers": {"median_free_path_nm": 24, "median_speed_km_per_s": 2.6, "median_lifetime_ps": 8.3, "percent_of_heat_capacity_that_carries_half_the_heat": 0.82}, "frequency_below_which_heat_is_carried_cm-1": {"50%": 53, "90%": 150}, "percent_of_heat_by_frequency_cm-1": {"0 to 50": 41, "50 to 100": 41, "100 to 150": 8, "150 to 200": 2, "200 to 250": 2, "250 to 300": 1, "300 to 350": 1, "over 350": 4}, "percent_of_heat_by_branch": {"1": 29, "2": 27, "3": 8, "4": 4, "5": 6, "6": 2, "7 to 132": 24}, "modes_that_carry_the_most_heat": [{"branch": 2, "at": "q = (1/5, 0, 0)", "equivalent_wavevectors": 2, "frequency_cm-1": 34, "speed_km_per_s": 3.8, "lifetime_ps": 29, "percent_of_heat": 6.7}, {"branch": 1, "at": "q = (0, 1/5, 1/3)", "equivalent_wavevectors": 4, "frequency_cm-1": 35, "speed_km_per_s": 2.8, "lifetime_ps": 20, "percent_of_heat": 4.2}, {"branch": 2, "at": "q = (0, 1/5, 0)", "equivalent_wavevectors": 2, "frequency_cm-1": 30, "speed_km_per_s": 2.9, "lifetime_ps": 26, "percent_of_heat": 3.6}, {"branch": 1, "at": "q = (1/5, 0, 0)", "equivalent_wavevectors": 2, "frequency_cm-1": 29, "speed_km_per_s": 2.8, "lifetime_ps": 27, "percent_of_heat": 3.4}, {"branch": 1, "at": "q = (0, 0, 1/3)", "equivalent_wavevectors": 2, "frequency_cm-1": 24, "speed_km_per_s": 2.7, "lifetime_ps": 30, "percent_of_heat": 3.2}, {"branch": 1, "at": "q = (1/5, 1/5, 0)", "equivalent_wavevectors": 4, "frequency_cm-1": 40, "speed_km_per_s": 2.7, "lifetime_ps": 16, "percent_of_heat": 3.2}, {"branch": 3, "at": "q = (0, 1/5, 0)", "equivalent_wavevectors": 2, "frequency_cm-1": 53, "speed_km_per_s": 4.3, "lifetime_ps": 9.6, "percent_of_heat": 2.9}, {"branch": 2, "at": "q = (0, 0, 1/3)", "equivalent_wavevectors": 2, "frequency_cm-1": 25, "speed_km_per_s": 2.7, "lifetime_ps": 24, "percent_of_heat": 2.6}], "heat_capacity_weighted_anharmonic_linewidth_percent_of_frequency": 1.8, "cubic_forces_at_classical_thermal_displacements_percent_of_harmonic": 13, "four_phonon_percent_of_heat_carrying_phonons_scattering": 6, "tunnelling_percent_of_conductivity": 15}, "ground_state": {"method": "r²SCAN", "program": "dft", "energy_above_hull_meV_per_atom": 12, "magnetic_order": "ferrimagnetic", "kind_of_order_is_decided_in_this_method": false}, "notes_on_the_results": {"notes": ["The direction of the lowest principal value lies 29° from a.", "The conductivity would be 6% higher without four-phonon scattering, and unchanged in the relaxation-time approximation.", "Our own correction for the longest sound waves, which phono3py's mesh samples poorly, gives 18% of the conductivity.", "Tunnelling isn't calculated again for the mean values without four-phonon scattering, with one isotope of each element and in grains, but is held at 0.43 W/(m K).", "By the fitted force constants, the lowest optical mode at Γ is 53 cm⁻¹, moving the atoms mostly along b, with 75% of its kinetic energy on Gd (45% on Gd2 and 30% on Gd1) and 16% on O; and the lowest mode of the waves that double the cell, at q = (0, 0, 1/2), is 35 cm⁻¹, with 68% of its kinetic energy on Gd (36% on Gd2 and 32% on Gd1), 21% on O and 11% on Si. Under 40 cm⁻¹ the fit can be off by tens of cm⁻¹, and can hide a weak instability.", "A separate calculation of its harmonic spectrum, by frozen waves, found no imaginary mode at its own wavevectors.", "The remaining notes are on the crystal's structure and ground state.", "The crystal lies 12 meV per atom above another structure of this formula, a measured one (COD 8103805) in space group P-1.", "The magnetic order is undecided, since the lowest states are too close to rank with confidence. Its opposed Gd moments are equal, as in an antiferromagnet, and it counts as ferrimagnetic only because no symmetry relates their sites."]}, "run_times": {"this_property": ["Drawing of randomly displaced supercells: 5 s on 4 vCPUs (AMD EPYC).", "r²SCAN single point, 74 runs (spin-polarised): from 27 s (132 atoms, 2 k-points) to 4.2 min (220 atoms, 6 k-points) on 16 vCPUs, summing to 93 min.", "PBEsol single point, 2 runs (44 atoms, spin-polarised): 26 s (24 k-points) and 28 s (72 k-points) on 16 vCPUs.", "PBEsol relaxation (44 atoms, 24 k-points, spin-polarised, 6 steps): 33 s on 16 vCPUs (AMD EPYC).", "PBEsol single point with band energies, 3 runs (44 atoms, 72 k-points, spin-polarised): from 54 s (bands at 20 k-points) to 59 s (bands at 55 k-points) on 16 vCPUs (AMD EPYC), summing to 2.8 min.", "PBEsol DFPT permittivity and Born charges with their ground state (44 atoms, 24 k-points, 96-point k-mesh for the field's response in a reduced basis, spin-polarised): 11 min on 16 vCPUs (AMD EPYC).", "phono3py and FourPhonon, phonon Boltzmann transport with three-phonon scattering and randomly sampled four-phonon processes, after a fit of force constants to given forces (44 atoms, 75 three-phonon q-points): 13 min on 16 vCPUs (AMD EPYC).", "Together these used 32 vCPU-hours."]}}